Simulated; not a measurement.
{"formula": "V5Sb(PO4)6", "space_group": "P1", "property": "refractive index and optical absorption", "method": {"name": "r²SCAN+U by independent particles, moved to HSE06's gap, without excitons, local fields, phonons or spin–orbit coupling", "program": "dft", "known_error": "We have no test on magnets, and in our tests on 54 other crystals with direct gaps over 1.2 eV, it missed the refractive index measured below the gap by 3% on average."}, "notes": ["HSE06 can hold up moments and open a false gap in a compound that is really a metal, as many with one d electron or a mixed valence are.", "The onsets share the error of HSE06's gap. In our tests on seven magnetic oxides of Ti or V, HSE06's gap was 0.9 to 2.2 eV wider than the measured one.", "Coordinates of k are in the reciprocal axes of the conventional cell.", "The remaining notes are on the crystal's structure and ground state.", "In our tests on oxides, the gap in r²SCAN with a U missed measured ones by 0.5 eV on average, and was about as often too wide as too narrow.", "r²SCAN+U can choose the wrong magnetic order, or give one to a crystal that really has none.", "With a U, an order of the d orbitals can distort a crystal far more than it really does."], "caution": "Some of these results are doubtful; see the notes after them.", "values": {"refractive_index_at_long_wavelengths": 1.96, "electronic_permittivity": 3.82, "refractive_index_at_589_nm": 1.82, "refractive_index_at_589_nm_by_polarisation": {"at 34° from b": 1.61, "at 47° from a": 1.9, "at 57° from c": 1.93}, "birefringence_at_long_wavelengths": 0.264, "birefringence_at_589_nm": 0.319, "abbe_number": null, "onset_of_direct_absorption_at_1_per_μm_eV": 1.49, "onset_above_band_gap_eV": 0.01, "onset_of_direct_absorption_at_10_per_μm_eV": 1.49, "direct_absorption_at_589_nm_per_μm": 0.13, "efficiency_of_an_ideal_solar_cell_0.5_μm_thick_by_direct_absorption_percent": 14.9}, "structure": {"cell": {"a": 8.236, "b": 8.332, "c": 8.354, "alpha": 62.74, "beta": 63.36, "gamma": 63.35}, "sites": [["V", "1a", 0, 0, 0], ["V", "1a", 0.1472, 0.1418, 0.1427], ["V", "1a", 0.3536, 0.3555, 0.3591], ["V", "1a", 0.5052, 0.5048, 0.5008], ["V", "1a", 0.6532, 0.6502, 0.6493], ["Sb", "1a", 0.8454, 0.8423, 0.8432], ["P", "1a", 0.0745, 0.4448, 0.7541], ["P", "1a", 0.2556, 0.9506, 0.5482], ["P", "1a", 0.4434, 0.753, 0.0707], ["P", "1a", 0.5487, 0.2572, 0.9524], ["P", "1a", 0.7553, 0.0719, 0.4423], ["P", "1a", 0.9503, 0.5459, 0.254], ["O", "1a", 0.0689, 0.2448, 0.9032], ["O", "1a", 0.0818, 0.5739, 0.8296], ["O", "1a", 0.0956, 0.9386, 0.7464], ["O", "1a", 0.1064, 0.5014, 0.3303], ["O", "1a", 0.1946, 0.9825, 0.387], ["O", "1a", 0.2397, 0.9006, 0.0669], ["O", "1a", 0.2703, 0.4181, 0.5956], ["O", "1a", 0.3245, 0.1092, 0.509], ["O", "1a", 0.3912, 0.1909, 0.9798], ["O", "1a", 0.4122, 0.7539, 0.5732], ["O", "1a", 0.414, 0.5933, 0.2654], ["O", "1a", 0.5044, 0.3246, 0.1101], ["O", "1a", 0.5243, 0.6876, 0.9021], ["O", "1a", 0.5682, 0.8332, 0.082], ["O", "1a", 0.5756, 0.4124, 0.7538], ["O", "1a", 0.5951, 0.2654, 0.4163], ["O", "1a", 0.6876, 0.9018, 0.5183], ["O", "1a", 0.7509, 0.0976, 0.9414], ["O", "1a", 0.7508, 0.572, 0.4081], ["O", "1a", 0.8349, 0.0759, 0.5714], ["O", "1a", 0.9045, 0.0703, 0.2433], ["O", "1a", 0.9051, 0.5222, 0.6838], ["O", "1a", 0.9434, 0.7465, 0.0952], ["O", "1a", 0.981, 0.3901, 0.1898]], "relaxed_in": "r²SCAN+U (U = 1 eV on V)", "starting_structure": "a calculated one from the Materials Project"}, "ground_state": {"method": "r²SCAN+U", "program": "dft", "energy_above_hull_meV_per_atom": 92, "magnetic_order": "ferrimagnetic", "kind_of_order_is_decided_in_this_method": false}, "notes_on_the_results": {"notes": ["Every transition is moved up by 1.18 eV, which makes the least direct gap 1.49 eV, as in HSE06. That is also its band gap, to within 0.02 eV.", "The transition across r²SCAN+U's least direct gap, at a point near k = (−0.12, 0.49, 0.15), is weak: its Kane energy 2|p|²/m is 0.03 eV, as a mean over polarisations. No transition at that point up to 3.0 eV higher has a mean Kane energy of 1 eV. But absorption is strong just above that gap, so the transition across the least direct gap doesn't describe the edge.", "The polarisations' onsets lie close together: their spread, from where one reaches 1 per μm to where all do, is 0.01 eV.", "Up to 8 eV, the mean ε₂, smoothed by 0.1 eV, has peaks of 3.2 at 1.5 eV, 0.28 at 3.0 eV, 0.71 at 3.9 eV and 3.2 at 7.0 eV.", "Light of 589 nm lies above the direct gap, so the index there is the real part of a complex one, which we haven't tested and which can change fast with the wavelength. The mean index rises by 0.2175 from 656 to 486 nm, for an Abbe number of 3.8, which doesn't count, since the crystal absorbs at or near those wavelengths.", "Sunlight (AM1.5G) offers 29.8 mA/cm² above the band gap of 1.48 eV, of which a film 500 nm thick on a mirror, with no reflection at its front, absorbs 13.9. With only the radiative loss of a perfect absorber with that gap, a film's efficiency would be 14.9%. That is as uncertain as the absorption near the edge.", "The shift exceeds the gap that it corrects, so the strength of the absorption near the edge is uncertain. Where that absorption is strong, the index is uncertain too, even at long wavelengths. In a magnet one shift for all transitions is crude, and those within an ion's own shell, which colour many such crystals, are missing. If p, d or f levels of Sb form a band edge, spin–orbit coupling mixes them, which can brighten a weak or forbidden transition, though not one that parity forbids.", "The remaining notes are on the crystal's structure and ground state.", "The crystal's relaxation began in space group R3 with 36 atoms in the primitive cell, and didn't keep that symmetry.", "The magnetic order is undecided, since the lowest states are too close to rank with confidence."]}, "run_times": {"this_property": ["HSE06 single point with band energies (36 atoms, 3×3×3 k-mesh, bands at 8 k-points, spin-polarised): 3.6 min on 32 vCPUs (Intel Xeon).", "r²SCAN+U single point with independent-particle optics (36 atoms, 120 k-points, 60-point k-mesh for the optics, 251 bands, k·p interpolation between the k-points, spin-polarised): 6.0 min on 16 vCPUs (Intel Xeon).", "r²SCAN+U single point with independent-particle optics (36 atoms, 120 k-points, 1 k-point for the optics, 66 empty bands, spin-polarised): 11 min on 16 vCPUs (Intel Xeon).", "Together these used 6.4 vCPU-hours."]}}